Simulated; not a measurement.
{"formula": "BaRh2Ge4S6", "space_group": "Pbca", "property": "point defect", "of": {"defect": "S vacancy", "site": ["S", "8c", 0.0041, 0.5516, 0.0044]}, "method": {"name": "r²SCAN supercell at one k-point, searched from several starting structures in PBEsol, corrected for its size, and set against HSE06's band edges", "program": "VASP 6.6.1, with our DFT code for the band edges and the permittivity, and pydefect 0.10.1 for the correction", "known_error": "Seven anion vacancies' levels were 0.6 eV from measured ones on average; formation energies were 0.5 eV off for Schottky and Frenkel pairs, nearly all in halides, and a like calculation of neutral oxygen vacancies was 0.8 eV off."}, "notes": ["Charges from +2 to −2 were calculated, in a supercell of 104 atoms whose images lie 8.4 Å apart. There, at one mean-value k-point, away from Γ, VASP relaxed twelve defect structures with PBEsol, and then, with r²SCAN, the best at each charge that the defect held. A relaxation stops, often at its first step in the second functional, once it is predicted to gain under 4 meV more in the first or 8 meV in the second, and that gain is counted. One that runs out of steps may have up to 50 meV left. The size correction (after Kumagai and Oba) uses a static permittivity of 16.2 to 18.6 by axis. Of three sites it is on the one that is lowest at a charge of 0, by 0.48 and 1.81 eV in PBEsol. Its other charges were started only there, and on another site its levels may differ.", "The remaining notes are on the crystal's structure and ground state.", "The gap in r²SCAN is typically 20 to 30% too narrow, by our tests."], "caution": "Some of these results are doubtful; see the notes after them.", "structure": {"cell": {"a": 5.93, "b": 29.333, "c": 5.989}, "sites": [["Ba", "4a", 0, 0, 0], ["Rh", "8c", 0.0126, 0.2005, 0.4953], ["Ge", "8c", 0.0815, 0.6234, 0.9187], ["Ge", "8c", 0.1101, 0.6841, 0.3799], ["S", "8c", 0.0041, 0.5516, 0.0044], ["S", "8c", 0.0119, 0.1135, 0.9625], ["S", "8c", 0.1258, 0.2233, 0.8813]], "relaxed_in": "r²SCAN", "starting_structure": "a measured one from the Crystallography Open Database"}, "values": {"host_band_gap_eV": 2.06, "stable_charges": [2, 1, 0, -2], "transition_levels": [{"charges": "+2/+1", "above_valence_band_eV": 0.6, "below_conduction_band_eV": 1.46}, {"charges": "+1/0", "above_valence_band_eV": 0.7, "below_conduction_band_eV": 1.36}, {"charges": "0/-2", "above_valence_band_eV": 1.54, "below_conduction_band_eV": 0.52}], "formation_energy_with_fermi_level_at_valence_band_top_eV": {"+2": 0.01, "+1": 0.61, "0": 1.31, "-1": 3.23, "-2": 4.4}, "formation_energy_with_fermi_level_in_mid_gap_eV": 1.31, "growth_for_these_energies": {"favours_the_defect": "most", "chemical_potentials_from_elements_at_0_K_eV": {"S": -0.68}, "in_equilibrium_with": ["the phases into which the crystal would decompose, in its place", "elemental Ge", "solid BaGeS₃ from the Materials Project", "solid Ba₂GeS₄ (structure by analogy)"]}, "opposite_growth": {"chemical_potentials_from_elements_at_0_K_eV": {"S": -0.34}, "in_equilibrium_with": ["the phases into which the crystal would decompose, in its place", "solid BaGeS₃ from the Materials Project", "solid Rh₂Ge₃S₃ from the Materials Project", "solid Rh₂S₃ from the Materials Project", "solid BaGe₂S₅ from the Materials Project"], "adds_to_formation_energy_eV": 0.34}, "unpaired_electrons": {"+2": 0, "+1": 1, "0": 0, "-2": 0}, "capture_of_a_carrier": {"charge_before": -2, "captures": "hole", "zero_phonon_line_eV": 1.17, "relaxation_energy_eV": 0.3, "mean_phonon_energy_meV": 13, "huang_rhys_factor": 22.7, "classical_barrier_to_nonradiative_capture_eV": 0.63, "emission_peak_if_radiative_eV": 0.87, "emission_width_at_300_K_eV": 0.3}}, "ground_state": {"method": "r²SCAN", "program": "our DFT code", "energy_above_hull_meV_per_atom": 13, "magnetic_order": "none"}, "notes_on_the_results": {"notes": ["Aligned by the mean electrostatic potential, HSE06's valence-band top lies 0.27 eV below r²SCAN's, and its conduction-band bottom 0.20 eV above r²SCAN's, whose gap is 1.59 eV with the supercell's settings. Unless it is said below, a deep level stays put while those edges move, so its depth changes by that edge's shift.", "The level (0/−2) takes more than one electron at once (negative U), and there the charge −1 lies 0.37 eV higher.", "At a charge of 0, its nearest Ge (at first 2.22 Å away) moves about 0.25 Å inwards. At a charge of +1, with one unpaired electron and 39% of the atoms' spin on one Ge, its nearest Ge (at first 2.22 Å away) moves about 0.05 Å outwards. At a charge of +2, its nearest Ge (at first 2.22 Å away) moves about 0.5 Å outwards. At a charge of −2, one S atom nearby moves 1.5 Å, to lie between two empty sites, and then has 4 Ba at 3.01 to 3.06 Å and 2 Ge at 3.54 to 3.59 Å.", "These energies put the crystal 13 meV per atom above its competing phases of other formulas, which is within the functional's error, so it is taken as level with them, which narrows the chemical potentials' range or fixes them.", "At a charge of −2 the defect can capture a hole from the valence-band top, which frees 1.17 eV. The atoms then move, by 6.1 amu^½ Å in mass-weighted distance, and give 0.30 eV to phonons, so the emission peaks at 0.87 eV. By the forces that set off that motion, the phonons' mean energy is 13 meV, and so the Huang–Rhys factor is 23. That makes the band 0.15 eV wide at half its height in the cold, and 0.30 eV at 300 K. The two states' parabolas cross 0.63 eV up, which is the classical barrier to capture without light. Any error in HSE06's gap passes into these energies. This capture is at the level (−1/−2), 1.17 eV above the valence-band top and 0.89 eV below the conduction-band bottom. That isn't among the levels above, since the state at a charge of −1 misses being stable by 0.37 eV where it comes nearest. In that state, with one unpaired electron and 50% of the atoms' spin on one Rh and one Ge, its nearest Ge (at first 2.22 Å away) moves about 0.2 Å inwards. Stiff modes rule the phonons' mean energy, so the Huang–Rhys factor is a lower bound. In our tests in GaN, this method's emission peaks were 0.15 to 0.9 eV too low.", "The charge +1 is stable by only 0.05 eV, which is within this method's error, so it may not be stable at all. Only the nearest neighbours are listed, so longer bonds may be left out."]}, "run_times": {"this_property": ["Our DFT code, r²SCAN single point (52 atoms, 18 k-points): 15 s on 16 vCPUs (AMD EPYC).", "Our DFT code, HSE06 single point with band energies (52 atoms, 9 k-points, bands at 2 k-points): 5.7 min on 32 vCPUs (AMD EPYC).", "Our DFT code, r²SCAN single point with band energies (52 atoms, 25 k-points, bands at 4 k-points): 20 s on 16 vCPUs (AMD EPYC).", "Our DFT code, r²SCAN DFPT Γ-point phonons, permittivity and Born charges with their ground state (52 atoms, 25 k-points, further k-points of its own for the field's response): 12 min on 16 vCPUs (AMD EPYC).", "pydefect, finite-size charge corrections, 14 runs: 3 to 4 s each on 4 vCPUs, summing to 45 s.", "Its runs, timed or not, include those on the perfect crystal, and any on an element, but not those behind its hull of competing phases."]}}